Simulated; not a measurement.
{"series": "added HX (0.8 per nm², or 1/8 for each (1×1) cell of the unreconstructed face), on bare Si₀.₅Ge₀.₅(100), with buckled dimers (p(2×2))", "what_changes": "the halogen X", "about": "These values are gathered from the members' own records, and the series may have further members that aren't given here. A pair of members is compared in the methods that have both. The methods disagree on it if two put it in opposite orders, each by more than any stated margin, and it's otherwise too close to tell if one is within that margin. Signs are counted likewise. A percentage is null where the mean size is within the margin. Agreement between methods doesn't show that they're right.", "quantities": [{"quantity": "the mean energy of HX(g) → HX(surface, split or whole), in eV", "methods_and_checks": ["r²SCAN+rVV10, on the lowest structures that a search on learned potentials and DFT's relaxations found. A mean or a change counts from the starting surface. RPBE, rev-vdW-DF2 and HSE06 are single points on the r²SCAN+rVV10 structures and lattice, and of those only rev-vdW-DF2 has dispersion. The cell keeps the untreated lattice, so a modified layer can be strained. Energies have no zero-point, thermal or spin–orbit terms, and none is a barrier. Against measurements, r²SCAN+rVV10 overbound atoms on metals by a mean 12% of their bonds (28% for halogens), where RPBE erred by 5%, and its shifts of levels were off by 38%. Both missed our marks. No binding energy was checked on a semiconductor."], "members": [{"member": "F", "note": "The added atoms lie on the surface, and break none of its back bonds. Still whole: 0 of the 1 HF.", "r²SCAN+rVV10": -2.64, "RPBE": -1.98, "rev-vdW-DF2": -2.24, "HSE06": -2.44}, {"member": "Cl", "note": "The added atoms lie on the surface, and break none of its back bonds. Still whole: 0 of the 1 HCl.", "r²SCAN+rVV10": -2.45, "RPBE": -1.76, "rev-vdW-DF2": -2.09, "HSE06": -2.26}], "agreement": {"margin": 0.03, "all methods": {"on_each_member's_sign": {"agree": 2, "disagree": 0}, "on_each_pair's_order": {"agree": 1, "disagree": 0}}, "RPBE against r²SCAN+rVV10": {"on_each_member's_sign": {"agree": 2, "disagree": 0}, "on_each_pair's_order": {"agree": 1, "disagree": 0}, "mean_difference": 0.675, "mean_absolute_difference_as_percent_of_the_mean_size": 26.5, "mean_absolute_difference_in_changes_between_members_as_percent_of_their_mean_size": 15.8}, "rev-vdW-DF2 against r²SCAN+rVV10": {"on_each_member's_sign": {"agree": 2, "disagree": 0}, "on_each_pair's_order": {"agree": 1, "disagree": 0}, "mean_difference": 0.38, "mean_absolute_difference_as_percent_of_the_mean_size": 14.9, "mean_absolute_difference_in_changes_between_members_as_percent_of_their_mean_size": 21.1}, "HSE06 against r²SCAN+rVV10": {"on_each_member's_sign": {"agree": 2, "disagree": 0}, "on_each_pair's_order": {"agree": 1, "disagree": 0}, "mean_difference": 0.195, "mean_absolute_difference_as_percent_of_the_mean_size": 7.7, "mean_absolute_difference_in_changes_between_members_as_percent_of_their_mean_size": 5.3}}}, {"quantity": "the rise of the vacuum level over the slab's inside, in eV", "methods_and_checks": ["r²SCAN+rVV10, on the lowest structures that a search on learned potentials and DFT's relaxations found. A mean or a change counts from the starting surface. RPBE, rev-vdW-DF2 and HSE06 are single points on the r²SCAN+rVV10 structures and lattice, and of those only rev-vdW-DF2 has dispersion. The cell keeps the untreated lattice, so a modified layer can be strained. Energies have no zero-point, thermal or spin–orbit terms, and none is a barrier. Against measurements, r²SCAN+rVV10 overbound atoms on metals by a mean 12% of their bonds (28% for halogens), where RPBE erred by 5%, and its shifts of levels were off by 38%. Both missed our marks. No binding energy was checked on a semiconductor."], "members": [{"member": "F", "r²SCAN+rVV10": 0.09, "RPBE": 0.11, "rev-vdW-DF2": 0.11, "HSE06": 0.12}, {"member": "Cl", "r²SCAN+rVV10": 0.09, "RPBE": 0.12, "rev-vdW-DF2": 0.11, "HSE06": 0.12}], "agreement": {"margin": 0.03, "all methods": {"on_each_member's_sign": {"agree": 2, "disagree": 0}, "on_each_pair's_order": {"agree": 0, "disagree": 0, "too_close_to_tell": 1}}, "RPBE against r²SCAN+rVV10": {"on_each_member's_sign": {"agree": 2, "disagree": 0}, "on_each_pair's_order": {"agree": 0, "disagree": 0, "too_close_to_tell": 1}, "mean_difference": 0.025, "mean_absolute_difference_as_percent_of_the_mean_size": 27.8, "mean_absolute_difference_in_changes_between_members_as_percent_of_their_mean_size": null}, "rev-vdW-DF2 against r²SCAN+rVV10": {"on_each_member's_sign": {"agree": 2, "disagree": 0}, "on_each_pair's_order": {"agree": 0, "disagree": 0, "too_close_to_tell": 1}, "mean_difference": 0.02, "mean_absolute_difference_as_percent_of_the_mean_size": 22.2, "mean_absolute_difference_in_changes_between_members_as_percent_of_their_mean_size": null}, "HSE06 against r²SCAN+rVV10": {"on_each_member's_sign": {"agree": 2, "disagree": 0}, "on_each_pair's_order": {"agree": 0, "disagree": 0, "too_close_to_tell": 1}, "mean_difference": 0.03, "mean_absolute_difference_as_percent_of_the_mean_size": 33.3, "mean_absolute_difference_in_changes_between_members_as_percent_of_their_mean_size": null}}}, {"quantity": "the energy to take off SiX(g), in eV", "methods_and_checks": ["r²SCAN+rVV10. Each value is one local removal from the lowest structure that a search found, with ligands from within 5 Å. What stays behind was only relaxed, so a value is an upper bound, and can jump by several eV between members with the atom that was within reach and how well its hole heals. All the methods share those structures, so their agreement doesn't make such a jump a trend in etching. None has been checked against a measurement. RPBE, rev-vdW-DF2 and HSE06 are single points on the r²SCAN+rVV10 structures and lattice, and of those only rev-vdW-DF2 has dispersion. The cell keeps the untreated lattice, so a modified layer can be strained. Energies have no zero-point, thermal or spin–orbit terms, and none is a barrier."], "members": [{"member": "F", "note": "Bonds cut: 3 Ge–Si. It had 1 of its 1 ligand already. With the rest in its lowest known form it would be 5.15 eV in r²SCAN+rVV10.", "r²SCAN+rVV10": 5.64, "RPBE": 4.51, "rev-vdW-DF2": 4.88, "HSE06": 5.5}, {"member": "Cl", "note": "Bonds cut: 3 Ge–Si. It had 1 of its 1 ligand already. With the rest in its lowest known form it would be 5.19 eV in r²SCAN+rVV10.", "r²SCAN+rVV10": 5.66, "RPBE": 4.53, "rev-vdW-DF2": 5.01, "HSE06": 5.46}], "agreement": {"margin": 0.03, "all methods": {"on_each_member's_sign": {"agree": 2, "disagree": 0}, "on_each_pair's_order": {"agree": 0, "disagree": 1}}, "RPBE against r²SCAN+rVV10": {"on_each_member's_sign": {"agree": 2, "disagree": 0}, "on_each_pair's_order": {"agree": 0, "disagree": 0, "too_close_to_tell": 1}, "mean_difference": -1.13, "mean_absolute_difference_as_percent_of_the_mean_size": 20.0, "mean_absolute_difference_in_changes_between_members_as_percent_of_their_mean_size": null}, "rev-vdW-DF2 against r²SCAN+rVV10": {"on_each_member's_sign": {"agree": 2, "disagree": 0}, "on_each_pair's_order": {"agree": 0, "disagree": 0, "too_close_to_tell": 1}, "mean_difference": -0.705, "mean_absolute_difference_as_percent_of_the_mean_size": 12.5, "mean_absolute_difference_in_changes_between_members_as_percent_of_their_mean_size": null}, "HSE06 against r²SCAN+rVV10": {"on_each_member's_sign": {"agree": 2, "disagree": 0}, "on_each_pair's_order": {"agree": 0, "disagree": 0, "too_close_to_tell": 1}, "mean_difference": -0.17, "mean_absolute_difference_as_percent_of_the_mean_size": 3.0, "mean_absolute_difference_in_changes_between_members_as_percent_of_their_mean_size": null}}}, {"quantity": "the energy to take off GeH(g), in eV", "methods_and_checks": ["r²SCAN+rVV10. Each value is one local removal from the lowest structure that a search found, with ligands from within 5 Å. What stays behind was only relaxed, so a value is an upper bound, and can jump by several eV between members with the atom that was within reach and how well its hole heals. All the methods share those structures, so their agreement doesn't make such a jump a trend in etching. None has been checked against a measurement. RPBE, rev-vdW-DF2 and HSE06 are single points on the r²SCAN+rVV10 structures and lattice, and of those only rev-vdW-DF2 has dispersion. The cell keeps the untreated lattice, so a modified layer can be strained. Energies have no zero-point, thermal or spin–orbit terms, and none is a barrier."], "members": [{"member": "F", "note": "Bonds cut: 2 Ge–Ge, 2 Ge–Si and 1 Ge–H. It had none of its 1 ligand, and took 1 from other atoms.", "r²SCAN+rVV10": 5.61, "RPBE": 4.57, "rev-vdW-DF2": 5.02, "HSE06": 5.42}, {"member": "Cl", "note": "Bonds cut: 2 Ge–Ge, 2 Ge–Si and 1 Ge–H. It had none of its 1 ligand, and took 1 from other atoms.", "r²SCAN+rVV10": 5.63, "RPBE": 4.55, "rev-vdW-DF2": 5.03, "HSE06": 5.43}], "agreement": {"margin": 0.03, "all methods": {"on_each_member's_sign": {"agree": 2, "disagree": 0}, "on_each_pair's_order": {"agree": 0, "disagree": 0, "too_close_to_tell": 1}}, "RPBE against r²SCAN+rVV10": {"on_each_member's_sign": {"agree": 2, "disagree": 0}, "on_each_pair's_order": {"agree": 0, "disagree": 0, "too_close_to_tell": 1}, "mean_difference": -1.06, "mean_absolute_difference_as_percent_of_the_mean_size": 18.9, "mean_absolute_difference_in_changes_between_members_as_percent_of_their_mean_size": null}, "rev-vdW-DF2 against r²SCAN+rVV10": {"on_each_member's_sign": {"agree": 2, "disagree": 0}, "on_each_pair's_order": {"agree": 0, "disagree": 0, "too_close_to_tell": 1}, "mean_difference": -0.595, "mean_absolute_difference_as_percent_of_the_mean_size": 10.6, "mean_absolute_difference_in_changes_between_members_as_percent_of_their_mean_size": null}, "HSE06 against r²SCAN+rVV10": {"on_each_member's_sign": {"agree": 2, "disagree": 0}, "on_each_pair's_order": {"agree": 0, "disagree": 0, "too_close_to_tell": 1}, "mean_difference": -0.195, "mean_absolute_difference_as_percent_of_the_mean_size": 3.5, "mean_absolute_difference_in_changes_between_members_as_percent_of_their_mean_size": null}}}]}